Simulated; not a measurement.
{"formula": "NiPt3Cu4", "space_group": "Immm", "property": "altermagnetism and spin splitting", "method": {"name": "r²SCAN", "program": "dft", "known_error": "Its classing of a given order agreed with a second analysis for all 137 antiferromagnets in our tests, so it is as sure as the calculated order and structure."}, "notes": ["In the calculated order, spins are opposed in all of the Ni–Ni pairs at 3.64 Å and in none at 3.80 Å. The real crystal's pattern can be another.", "The values leave out spin–orbit coupling.", "The remaining notes are on the crystal's structure and ground state.", "r²SCAN can give a metal moments that are too large, or that the real one lacks, and can choose the wrong order."], "caution": "The crystal's structure or ground state is in some doubt; see the notes after the results.", "structure": {"cell": {"a": 3.638, "b": 3.802, "c": 14.971}, "sites": [["Ni", "2a", 0, 0, 0], ["Pt", "2c", 0.5, 0.5, 0], ["Pt", "4j", 0.5, 0, 0.1291], ["Cu", "4i", 0, 0, 0.2508], ["Cu", "4j", 0.5, 0, 0.37]], "relaxed_in": "r²SCAN", "starting_structure": "a calculated one from the Alexandria database"}, "values": {"is_altermagnet": false, "largest_spin_moment_within_a_sphere_μB": 0.99}, "ground_state": {"method": "r²SCAN", "program": "dft", "energy_above_hull_meV_per_atom": 31, "magnetic_order": "antiferromagnetic", "kind_of_order_is_decided_in_this_method": false}, "notes_on_the_results": {"notes": ["It isn't an altermagnet, since a translation takes one spin's atoms to the other's, which makes the two spins' bands the same at every k-point. None of the orders that were searched is one.", "The remaining notes are on the crystal's structure and ground state.", "The magnetic order is undecided, since the lowest states are too close to rank with confidence.", "In its magnetic order, a distortion shifts atoms by up to 0.01 Å, which is averaged out in the structure that is given."]}}